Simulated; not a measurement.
{"material": "amorphous In₄₆Ga₃₇Sn₁₇ oxide", "nominal_atomic_percent": {"Ga": 14.31, "In": 17.79, "O": 61.32, "Sn": 6.58}, "how_its_cells_were_made": "The learned potential PET-MAD-S 1.6 cooled 6 melts of about 100 atoms (starting temperature 3100 to 3400 K) at 68 to 75 K/ps, with its pressure corrected to DFT's, to 45% of their starting temperature, and then to 300 K in a few ps. VASP, in r²SCAN+rVV10 without spin, then relaxed each glass's atoms and volume at 0 K. Springs kept the hot anions from pairing. So fast a quench leaves more disorder than a real glass has, and the composition may really crystallise or unmix.", "cells": 6, "density": {"method": "The volume that VASP's r²SCAN+rVV10 gave after the learned potential's quench.", "known_error": "It was 4% from the measured density (root mean square) in 45 oxide glasses and dense films.", "g_per_cm3": 6.29}, "thermal_conductivity": {"method": "Calculated by the harmonic theory of Allen and Feldman, in r²SCAN+rVV10 without spin, by our plane-wave PAW DFT code. That relaxed each cell's atoms again at its volume, to 0.003 eV/Å, and found its force constants by perturbation theory, at 500 eV and Γ. They were interpolated to 4×4×4 wavevectors, with the long-ranged forces of the Born charges. A mode's diffusivity sums its couplings to the others by the heat flux, and we gave that sum's delta function a Gaussian's standard deviation of 1 to 1.1 meV, which is four spacings of the lower half of the modes. The modes have Bose–Einstein statistics, and the structure is frozen at every temperature. Anharmonicity, the long free paths of sound waves, any electrons' heat and a film's interfaces are left out.", "known_error": "It usually reads low, and it failed its check on films. For about 55 bulk oxide glasses at room temperature, it gave a median 0.8 of the measured value, and 0.65 to 1.1 for eight in ten. About a quarter of those were measured as diffusivities, which we multiplied by our own heat capacities. For 19 oxide and nitride films the median was 0.8 too, but that range was 0.5 to 1.6, and it predicted the changes between one laboratory's films no better than assuming none. In–Zn and In–Ga–Zn oxides read 0.45 to 0.75, and no oxide of Hf or Zr could be checked. Other temperatures are nearly unchecked, and the cold values can be much lower still, as Si₃N₄'s was at 100 K.", "numerical_tests": "In tests on three to fourteen oxide cells each, other k-points, a higher cutoff or HSE06 moved the value at 300 K by under 2%. Twice the atoms moved Al₂O₃'s by 2%, and SiO₂'s by −1 ± 8%. VASP's force constants, with our own sum, agreed within 3% in two cells.", "at_300_k_w_per_m_k": 0.78, "its_standard_error_over_the_cells": 0.005, "by_cell_at_300_k_w_per_m_k": {"1": 0.776, "2": 0.789, "3": 0.788, "4": 0.779, "5": 0.79, "6": 0.756}, "thermal_diffusivity_at_300_k_mm2_per_s": 0.311, "by_temperature_w_per_m_k": {"100 K": 0.438, "150 K": 0.576, "200 K": 0.669, "250 K": 0.734, "300 K": 0.78, "400 K": 0.835, "500 K": 0.865, "600 K": 0.883}}, "minimum_thermal_conductivity": {"method": "Cahill and Pohl's formula, for comparison, with the speeds of sound from Voigt's averages of VASP's r²SCAN+rVV10 elastic constants. For those a learned potential proposed how the ions follow a strain.", "known_error": "For about 75 oxides and nitrides, the value at 300 K was a median 1.0 times the measured one, and 0.7 to 1.6 for eight in ten. Such cells' Young's moduli average about a fifth under the measured ones, so the speeds are probably a tenth low.", "longitudinal_and_transverse_speeds_km_per_s": [4.93, 2.52], "at_300_k_w_per_m_k": 0.92, "at_high_temperature_w_per_m_k": 1.0}, "thermodynamics": {"method": "Our harmonic sums over the same r²SCAN+rVV10 modes of our DFT code, at constant volume.", "known_error": "They weren't checked against measurements. They leave out anharmonicity, expansion, the glass transition and the configurational entropy.", "heat_capacity_j_per_g_k": {"100 K": 0.174, "150 K": 0.255, "200 K": 0.318, "250 K": 0.364, "300 K": 0.399, "400 K": 0.442, "500 K": 0.467, "600 K": 0.481}, "vibrational_entropy_at_300_k_j_per_k_and_mole_of_atoms": 20.9, "zero_point_energy_mev_per_atom": 65.7}, "vibrations": {"method": "Our sums over the same harmonic r²SCAN+rVV10 modes and Allen–Feldman diffusivities of our DFT code, with the cells pooled. A participation ratio is 1 where all atoms share a mode's energy equally.", "known_error": "They weren't checked against measurements. In four cells of various glasses, VASP's wavenumbers agreed within about 5 cm⁻¹ (root mean square). So small a cell describes the lowest band poorly, and overstates a localised mode's participation ratio.", "columns": ["per cent of the modes", "their mean diffusivity in mm²/s", "per cent of the conductivity at 300 K", "their mean participation ratio at Γ", "per cent of the infrared intensity at Γ, by the Born charges of every cell"], "by_wavenumber_per_cm": {"0 to 50": [1.9, 0.821, 6.5, 0.18, 0.2], "50 to 100": [8.2, 0.484, 16.5, 0.28, 1.3], "100 to 150": [11.0, 0.418, 18.8, 0.33, 2.5], "150 to 200": [9.8, 0.371, 14.4, 0.38, 4.2], "200 to 250": [9.0, 0.301, 10.3, 0.4, 6.2], "250 to 300": [7.8, 0.237, 6.8, 0.37, 7.2], "300 to 350": [6.5, 0.213, 4.8, 0.33, 9.0], "350 to 400": [5.6, 0.199, 3.6, 0.25, 8.7], "400 to 450": [5.8, 0.22, 3.8, 0.25, 11.7], "450 to 500": [5.9, 0.234, 3.8, 0.24, 14.5], "500 to 550": [5.9, 0.229, 3.4, 0.25, 11.0], "550 to 600": [5.6, 0.215, 2.8, 0.22, 7.7], "600 to 650": [5.5, 0.19, 2.2, 0.21, 6.0], "650 to 700": [4.7, 0.149, 1.3, 0.16, 4.0], "700 to 750": [3.9, 0.11, 0.7, 0.1, 3.6], "750 to 800": [2.2, 0.069, 0.2, 0.06, 1.9], "800 to 850": [0.4, 0.016, 0.0, 0.03, 0.3], "850 to 900": [0.1, 0.001, 0.0, 0.02, 0.0]}}, "dielectric_response": {"method": "Perturbation theory in r²SCAN+rVV10 by our DFT code, on a shifted 2×2×2 mesh, with the ions' part from the harmonic modes at Γ. One soft mode can dominate that part in a cell, so these are medians over every cell.", "known_error": "These weren't themselves checked against measurements. In 356 oxide cells both constants were a median 2% above those of a method in VASP, whose static constant erred by about 25% against measured oxides. That one was 1.6 to 1.8 times too high for five of nine films with much La or Zr, and only 0.4 to 0.6 of the four highest measured constants, those of Nb₂O₅, SrTa₂O₆, LaLuO₃ and a bismuth borate.", "electronic_dielectric_constant": 4.16, "static_dielectric_constant": 15.3, "mean_born_charges_e": {"Ga": 2.97, "In": 3.28, "O": -2.08, "Sn": 4.0}}, "run_times": ["r²SCAN+rVV10 relaxation, perturbation theory with a field and Allen–Feldman sums in our DFT code, 6 runs (98 to 101 atoms): 556 to 763 s each on 16 vCPUs (AMD EPYC)."]}